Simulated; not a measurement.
{"formula": "LaCe2UO8", "space_group": "Pmmm", "property": "Bader charges", "method": {"name": "r²SCAN+U (U = 1 eV on Ce and 1 eV on uranium), with Bader's analysis of the density", "program": "our DFT code", "known_error": "In our tests on over 100 crystals, our DFT code's and VASP's mean charges of an element differed by 0.01 e in the median, and by about 0.3 e at most, in perchlorates, where our DFT code's match a calculation with all the electrons."}, "notes": ["A Bader charge is not an oxidation state: in a salt it's usually smaller, and in an alloy it also counts how the atoms share the space.", "Our own script averages the atoms' charges, and gives any maximum of the density on a bond between two like atoms of a non-metal or metalloid to those atoms.", "The values leave out spin–orbit coupling.", "The remaining notes are on the crystal's structure and ground state.", "The ground state's moments on uranium are the spins alone, without the orbital moments that spin–orbit coupling brings. The real moments on uranium, and their order, may be quite different, or they may vanish.", "In our tests on UO₂, CeO₂ and CeF₃, the gap in r²SCAN+U was about 1 to 3 eV too narrow (against the measured gaps in Chen and Kaltsoyannis, J. Phys. Chem. C 126, 11426, 2022; Lukens et al., Chemical Science, 2023; and Itoh et al., Journal of Luminescence, 2009).", "With spin–orbit coupling a gap in r²SCAN+U is usually too narrow, so it needn't be nearer the real one than the gap without.", "r²SCAN+U can choose the wrong magnetic order, or give one to a crystal that really has none."], "values": {"mean_charges_e": {"La": 2.16, "Ce": 2.42, "U": 2.87, "O": -1.23}, "mean_basin_volumes_Å3": {"La": 17.2, "Ce": 15.2, "U": 14.8, "O": 12.8}}, "structure": {"cell": {"a": 3.989, "b": 5.463, "c": 7.564}, "sites": [["La", "1a", 0, 0, 0], ["Ce", "2t", 0.5, 0.5, 0.252], ["U", "1c", 0, 0, 0.5], ["O", "2o", 0.5, 0.2649, 0], ["O", "2p", 0.5, 0.2388, 0.5], ["O", "4u", 0, 0.2504, 0.2734]], "relaxed_in": "r²SCAN+U (U = 1 eV on Ce and 1 eV on uranium)", "starting_structure": "a calculated one from the Alexandria database"}, "ground_state": {"method": "r²SCAN+U", "program": "our DFT code", "energy_above_hull_meV_per_atom": 22, "magnetic_order": "antiferromagnetic"}, "run_times": {"this_property": ["Our DFT code, r²SCAN+U single point with Bader charges (24 atoms, 128 k-points, spin-polarised): 1.7 min on 16 vCPUs (Intel Xeon)."]}}